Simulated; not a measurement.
{"formula": "C16H12FNO3", "space_group": "P-1", "property": "relaxed structure and formation energy", "method": {"name": "r²SCAN+rVV10", "program": "dft", "known_error": "On molecular and organic crystals with hydrogen in our tests, none with a Hubbard U, it put 14 formation energies 0.1 eV per atom below their measured enthalpies, and made volumes 5% too small, on average. Its competing phases and elements may have used any of our builds. Put on one zero, their energies agreed within 0.13 meV per atom in nine of ten, but about one magnetic run in fifty ended in another state."}, "notes": ["The hull is built from a list of measured and predicted phases of these elements, in the same method. Most of those were relaxed by a learned potential and then loosely by DFT, which in a few left the potential's cell as it was.", "The formation energy leaves out zero-point energy, which matters with so much hydrogen, and in our tests those of compounds rich in N–H bonds lay 0.06 to 0.19 eV per atom below their measured enthalpies.", "The cohesive energy is relative to free atoms, and not to free molecules.", "An organic compound can lie far above the hull and still keep, since its bonds change only over high barriers.", "The groups are judged by their atoms' distances, and leave out bonds to metals.", "A label such as C1 counts that element's sites, in the structure's order.", "The formation energy is relative to graphite, H₂ molecules, O₂ molecules, N₂ molecules and F₂ molecules.", "Our list of phases has no other structure of this formula, so none was compared.", "In a crystal of molecules, the gap in r²SCAN+rVV10 was typically 35 to 45% narrower than by G₀W₀ in our tests."], "structure": {"cell": {"a": 6.825, "b": 7.613, "c": 12.561, "alpha": 98, "beta": 103.38, "gamma": 95.52}, "sites": [["C", "2i", 0.0111, 0.112, 0.3225], ["C", "2i", 0.0422, 0.8021, 0.0442], ["C", "2i", 0.069, 0.9609, 0.3665], ["C", "2i", 0.0837, 0.7119, 0.9502], ["C", "2i", 0.0753, 0.3924, 0.1292], ["C", "2i", 0.0846, 0.1608, 0.6215], ["C", "2i", 0.1507, 0.2077, 0.9372], ["C", "2i", 0.1916, 0.8604, 0.707], ["C", "2i", 0.2468, 0.3992, 0.5732], ["C", "2i", 0.2738, 0.4028, 0.1153], ["C", "2i", 0.2889, 0.1349, 0.6492], ["C", "2i", 0.3082, 0.3103, 0.0183], ["C", "2i", 0.344, 0.9842, 0.6917], ["C", "2i", 0.4114, 0.2815, 0.6138], ["C", "2i", 0.4038, 0.6145, 0.3007], ["C", "2i", 0.4481, 0.5069, 0.2008], ["H", "2i", 0.0683, 0.6393, 0.4604], ["H", "2i", 0.0414, 0.4652, 0.2018], ["H", "2i", 0.1284, 0.2101, 0.3121], ["H", "2i", 0.1747, 0.1372, 0.8613], ["H", "2i", 0.2278, 0.9448, 0.3948], ["H", "2i", 0.2366, 0.7218, 0.9391], ["H", "2i", 0.2319, 0.7412, 0.7401], ["H", "2i", 0.2967, 0.7075, 0.2742], ["H", "2i", 0.3264, 0.5227, 0.3426], ["H", "2i", 0.4606, 0.3226, 0.0064], ["H", "2i", 0.4586, 0.6955, 0.5079], ["H", "2i", 0.5016, 0.9604, 0.7116], ["O", "2i", 0.2763, 0.5366, 0.5339], ["O", "2i", 0.3766, 0.4961, 0.8071], ["O", "2i", 0.4729, 0.2065, 0.5183], ["N", "2i", 0.0654, 0.3196, 0.5777], ["F", "2i", 0.1979, 0.9017, 0.1218]], "relaxed_in": "r²SCAN+rVV10", "before_relaxation": {"source": "a measured one from the Crystallography Open Database", "space_group": "P-1", "cell": {"a": 6.886, "b": 7.707, "c": 12.701, "alpha": 98.23, "beta": 103.67, "gamma": 96.03}, "sites": [["C", "2i", 0.0051, 0.1001, 0.3221], ["C", "2i", 0.0393, 0.7919, 0.0418], ["C", "2i", 0.0643, 0.9546, 0.3666], ["C", "2i", 0.0783, 0.7057, 0.9494], ["C", "2i", 0.0801, 0.3923, 0.1308], ["C", "2i", 0.0861, 0.1654, 0.6201], ["C", "2i", 0.1494, 0.2141, 0.9407], ["C", "2i", 0.1951, 0.8754, 0.7069], ["C", "2i", 0.2446, 0.4007, 0.5708], ["C", "2i", 0.2753, 0.4005, 0.1184], ["C", "2i", 0.2888, 0.1426, 0.6474], ["C", "2i", 0.3067, 0.3111, 0.0224], ["C", "2i", 0.3438, 0.9969, 0.6909], ["C", "2i", 0.4086, 0.2876, 0.6121], ["C", "2i", 0.4092, 0.6073, 0.3035], ["C", "2i", 0.4503, 0.5017, 0.2049], ["H", "2i", 0.0489, 0.6392, 0.446], ["H", "2i", 0.056, 0.455, 0.1954], ["H", "2i", 0.105, 0.1856, 0.3111], ["H", "2i", 0.1709, 0.1538, 0.8747], ["H", "2i", 0.2022, 0.9385, 0.3869], ["H", "2i", 0.212, 0.7133, 0.9407], ["H", "2i", 0.231, 0.7746, 0.7379], ["H", "2i", 0.3155, 0.6904, 0.278], ["H", "2i", 0.3388, 0.5251, 0.3403], ["H", "2i", 0.4399, 0.317, 0.013], ["H", "2i", 0.4636, 0.7093, 0.4992], ["H", "2i", 0.4815, 0.9795, 0.7098], ["O", "2i", 0.2742, 0.5356, 0.5326], ["O", "2i", 0.3775, 0.503, 0.8031], ["O", "2i", 0.4692, 0.2111, 0.5187], ["N", "2i", 0.0665, 0.3209, 0.5758], ["F", "2i", 0.1973, 0.8857, 0.1219]]}}, "values": {"formation_energy_eV_per_atom": -0.246, "energy_above_hull_meV_per_atom": 240, "cohesive_energy_eV_per_atom": 5.26, "band_gap_eV": 2.64, "gap_is_direct": false, "least_direct_gap_eV": 2.72, "density_g_per_cm3": 1.52, "volume_Å3_per_atom": 9.44, "magnetic_order": "none", "covalent_groups_of_non_metals_per_formula_unit": {"C16H12FNO3": 1}, "dimensions_of_bonding": 0, "is_polar": false, "nearest_neighbours_Å": {"H–O": 0.98, "H–N": 1.03, "C–H": 1.08, "C–O": 1.22, "C–F": 1.35, "C–C": 1.38}, "neighbours": {"C1, C3, C4, C5, C7, C8, C12 and C13": "1 H at 1.08 Å and 2 C at 1.38 to 1.40 Å (C–C–C 117 to 122°)", "C2": "1 F at 1.35 Å and 2 C at 1.38 and 1.39 Å", "C6": "2 C at 1.38 and 1.40 Å and 1 N at 1.40 Å", "C9": "1 O at 1.24 Å, 1 N at 1.34 Å (O–C–N 126°) and 1 C at 1.54 Å", "C10 and C11": "3 C at 1.38 to 1.51 Å", "C14": "1 O at 1.42 Å and 3 C (1 at 1.51, 1 at 1.52 and 1 at 1.54 Å)", "C15": "2 H at 1.09 and 1.10 Å (106° apart) and 2 C at 1.51 and 1.52 Å (C–C–C 115°)", "C16": "1 O at 1.22 Å and 2 C at 1.48 and 1.51 Å", "H1": "1 N at 1.03 Å, facing 1 O at 1.81 Å (N–H···O 170°)", "H2, H3, H4, H5, H6, H7, H8, H9, H10 and H12": "1 C at 1.08 to 1.10 Å", "H11": "1 O at 0.98 Å, facing 1 O at 1.77 Å (O–H···O 165°)", "O1 and O2": "1 C at 1.22 to 1.24 Å", "O3": "1 H at 0.98 Å and 1 C at 1.42 Å", "N": "1 H at 1.03 Å and 2 C at 1.34 and 1.40 Å (C–N–C 111°)", "F": "1 C at 1.35 Å"}, "lowest_mixture_of_other_formulas": [{"formula": "C", "share_of_atoms": 0.47}, {"formula": "H2O", "space_group": "R-3", "share_of_atoms": 0.273, "formation_energy_eV_per_atom": -1.067, "structure_is_from": "the Materials Project"}, {"formula": "NH4F", "space_group": "P-43m", "share_of_atoms": 0.182, "formation_energy_eV_per_atom": -0.962, "structure_is_from": "our own calculations"}, {"formula": "CH4", "space_group": "I-43m", "share_of_atoms": 0.076, "formation_energy_eV_per_atom": -0.258, "structure_is_from": "the Materials Project"}], "energy_above_that_mixture_meV_per_atom": 240}, "measured": ["Measured at 120 K: a = 6.886 Å, b = 7.707 Å, c = 12.701 Å, α = 98.23°, β = 103.67° and γ = 96.03° (Becerra et al., Acta Crystallographica C, 2010; COD 2017531). The relaxed volume is 2.9% smaller. In the measured cell, the relaxed fractional coordinates put every atom but H within 0.13 Å of its measured place, and every H within 0.27 Å. A measured place of H is often rough, above all where it was found with X-rays, which hardly see H and put it too near the atom that it is bonded to."], "notes_on_the_results": {"notes": ["DFT reaches this structure both by itself and after a learned potential has taken the relaxation's first steps. No distortion of lower symmetry was looked for, except any that an order of spins or orbitals brings, so the crystal may be unstable against one.", "The strongest bonds, judged by their lengths, form separate C₁₆H₁₂O₃NF groups, and the shortest contact between those is H–O at 1.77 Å. Between atoms other than H it is O–O at 2.72 Å.", "The NH₄F in the mixture lies 11 meV per atom below a measured form, which is in space group P6_3mc (COD 2107259).", "No moments survive from a start with parallel spins.", "The band gap is indirect, from the zone-boundary point k = (0, 0.5, 0) to the zone-boundary point k = (0, 0, 0.5). The least direct gap lies at a point near k = (−0.13, 0.29, 0.05). Here k is in the reciprocal axes of the conventional cell."]}, "run_times": {"relaxation_and_ground_state": ["The learned potential PET-MAD, first guess at the structure, which DFT may not use (66 atoms): 82 s on 4 vCPUs (AMD EPYC).", "r²SCAN+rVV10 single point, 2 runs (66 atoms, 18 k-points, spin-polarised): 13 to 17 s each on 16 vCPUs.", "r²SCAN+rVV10 relaxation, 4 runs (66 atoms): from 15 s (12 k-points, 7 steps) to 38 s (18 k-points, 15 steps) on 16 vCPUs, summing to 1.7 min.", "r²SCAN+rVV10 single point with band energies, 3 runs (66 atoms, 18 k-points): from 7 s (bands at 15 k-points) to 24 s (bands at 59 k-points) on 16 vCPUs (AMD EPYC), summing to 55 s.", "Together these used 56 vCPU-minutes."]}}